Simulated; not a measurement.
{"material": "amorphous Si₆₂B₃₂P₆ oxide", "family": "silicate glasses and oxynitrides", "design": {"base": "Si", "second": "B", "second_percent": 32, "third": "P", "third_percent": 6, "fourth": null, "fourth_percent": 0, "nitrogen": 0}, "nominal_atomic_percent": {"B": 11.15, "O": 65.16, "P": 2.09, "Si": 21.6}, "method": "One cell of this glass, which learned potentials quenched from the melt and DFT then relaxed. One cell's values scatter about the glass's. Springs kept the hot anions from pairing. So fast a quench leaves more disorder than a real glass has, and the composition may really crystallise or unmix. VASP then calculated the cells in r²SCAN+rVV10 at one k-point, without spin. A cell counts as relaxed if no force is over 0.15 eV/Å. A learned potential proposes how the ions follow a strain or a field, and directions in which it slides are pinned. That can leave one cell's modulus a fifth too high. The moduli are Voigt's averages, an upper bound. Neighbours are counted within 1.32 times the cation's usual distance to its three nearest anions, and their means are over the cations. The mean bond length averages each kind of bond's median. The formation energy is from the elements' crystals and molecules, whose runs had their own cutoff and k-meshes, with no correction. The electrons' responses are plain r²SCAN's. The spectrum is of independent electrons on a finer mesh, with the empty bands raised by HSE06's shift. Tauc's line is fitted where α is 30,000 to 200,000 per cm, and no gap is given where it ends well below the cells' lowest transitions. The index is at 633 nm, from ε∞ in a finite field, with that spectrum's dispersion.", "check_against_measurements": {"summary": "Against measurements on dense films and bulk glasses of oxides and oxynitrides, this method's mean error, and its root-mean-square error in a change, were: density 1% low and 5% (45 cases); Young's modulus 18% low and 21% (29 cases); index 1% high and 3% (34 cases); dielectric constant κ 3% low and 37% (76 cases); Tauc gap 13% low and 23% (31 cases, and 1 with no value). Over amorphous materials of all sorts, they were 1% high and 2% for 50 bond lengths, and 1% high and 13% for 53 coordination numbers. No formation energy or thermal conductivity was compared.", "properties": {"density": {"bar": "met", "least_change_taken_as_resolved": "12%"}, "Young's modulus": {"bar": "missed, with an error in a change of 21% (23% among films), against a bar of 11% and 64% for predicting no change", "least_change_taken_as_resolved": "26%"}, "refractive index": {"bar": "missed, with an error in a change of 4.1% among films, against a bar of 3.5% and 19% for predicting no change", "least_change_taken_as_resolved": "7%"}, "dielectric constant κ": {"bar": "missed, with an error in a change of 37% (45% among films), against a bar of 15% and 90% for predicting no change", "least_change_taken_as_resolved": "57%"}, "Tauc gap": {"bar": "missed, with an error in a change of 23%, against a bar of 9% and 39% for predicting no change", "least_change_taken_as_resolved": "26%"}, "mean bond length": {"bar": "missed, with an error in a change of 2.7% among films, against a bar of 2% and 22% for predicting no change", "least_change_taken_as_resolved": "4%"}, "mean coordination number": {"bar": "missed, with an error in a change of 13% (15% among films), against a bar of 10% and 69% for predicting no change", "least_change_taken_as_resolved": "17%"}}}, "atoms_in_the_cell": {"B": 11, "O": 66, "P": 3, "Si": 21}, "density_g_per_cm3": 2.127, "youngs_modulus_gpa": 40.921, "mean_coordination": 3.743, "mean_bond_length_angstrom": 1.545, "formation_energy_ev_per_atom": -2.772, "bulk_modulus_gpa": 20.881, "shear_modulus_gpa": 17.437, "failures": [], "structure_from_the_learned_potential": {"cubic_cell_side_angstrom": 11.297, "positions_angstrom": {"B": [[7.4, 7.69, 0.184], [9.317, 3.182, 4.166], [10.369, 7.237, 2.462], [1.475, 2.158, 4.166], [10.829, 4.819, 5.48], [11.109, 10.611, 11.295], [7.638, 5.699, 10.402], [3.958, 8.114, 2.345], [9.16, 6.425, 4.515], [8.126, 9.717, 7.509], [4.979, 7.714, 7.154]], "O": [[5.195, 4.198, 8.713], [4.239, 10.363, 4.366], [5.258, 7.755, 2.071], [0.557, 11.167, 10.247], [7.685, 5.453, 9.037], [10.379, 3.67, 4.896], [9.824, 10.221, 10.974], [4.11, 8.442, 6.239], [1.81, 4.714, 1.794], [10.158, 0.325, 2.717], [10.817, 8.461, 2.189], [5.418, 6.347, 4.483], [7.858, 6.262, 5.024], [3.865, 5.496, 0.379], [8.251, 6.688, 11.12], [5.209, 1.18, 0.018], [2.121, 3.234, 4.656], [9.3, 6.982, 3.316], [6.524, 1.501, 6.426], [7.314, 10.957, 10.788], [8.116, 2.918, 4.766], [0.322, 10.467, 1.216], [5.995, 10.244, 2.448], [0.001, 4.462, 11.212], [6.994, 10.343, 7.094], [11.123, 10.871, 5.868], [10.184, 6.004, 5.304], [4.876, 10.054, 10.421], [4.571, 6.355, 7.309], [6.375, 7.665, 6.396], [1.51, 6.574, 11.239], [0.949, 10.228, 3.691], [10.923, 6.134, 1.879], [9.98, 3.042, 9.577], [2.57, 0.594, 8.88], [2.944, 5.534, 9.226], [1.651, 1.006, 4.954], [2.162, 10.101, 5.899], [4.487, 11.08, 6.785], [3.676, 7.793, 10.429], [6.77, 4.762, 10.966], [3.134, 4.118, 7.053], [6.3, 7.894, 10.718], [6.893, 8.327, 3.998], [7.374, 2.778, 9.257], [7.66, 8.401, 1.345], [3.659, 2.971, 1.066], [9.536, 2.849, 2.87], [5.829, 0.649, 8.833], [8.404, 9.489, 8.832], [10.679, 2.012, 0.698], [8.92, 2.415, 7.193], [0.691, 4.796, 6.197], [3.525, 9.377, 2.08], [1.148, 2.306, 10.099], [9.034, 0.679, 9.104], [2.554, 0.763, 0.138], [8.728, 0.471, 5.385], [9.061, 9.403, 6.552], [9.758, 9.663, 3.999], [3.973, 0.703, 2.31], [3.216, 7.231, 3.056], [4.198, 4.754, 2.903], [5.227, 8.422, 8.363], [2.875, 5.677, 5.023], [0.79, 2.123, 3.002]], "P": [[1.773, 0.845, 10.068], [6.608, 7.17, 5.001], [1.13, 10.856, 5.067]], "Si": [[3.818, 9.954, 5.866], [9.577, 10.404, 5.39], [4.417, 10.544, 2.79], [10.636, 1.792, 2.301], [8.829, 2.243, 8.796], [5.81, 0.062, 10.327], [0.721, 5.518, 0.891], [10.831, 10.059, 2.691], [2.992, 6.358, 10.611], [2.204, 4.414, 5.769], [8.663, 10.648, 9.946], [6.636, 4.194, 9.408], [5.027, 8.523, 9.936], [3.394, 4.469, 1.53], [5.933, 0.246, 7.292], [6.52, 8.716, 2.425], [3.92, 6.006, 3.875], [8.044, 1.82, 5.96], [3.859, 1.412, 0.855], [11.088, 2.955, 10.738], [3.981, 5.085, 8.059]]}}, "structure_relaxed_by_dft": {"cubic_cell_side_angstrom": 11.32, "positions_angstrom": {"B": [[7.444, 7.724, 0.184], [9.349, 3.184, 4.181], [10.389, 7.26, 2.451], [1.452, 2.16, 4.185], [10.867, 4.846, 5.469], [11.115, 10.651, 0.021], [7.654, 5.725, 10.43], [3.982, 8.121, 2.312], [9.179, 6.454, 4.511], [8.127, 9.728, 7.557], [4.983, 7.726, 7.162]], "O": [[5.229, 4.22, 8.704], [4.227, 10.326, 4.359], [5.291, 7.778, 2.033], [0.532, 11.204, 10.28], [7.718, 5.471, 9.059], [10.404, 3.694, 4.904], [9.817, 10.289, 11.032], [4.087, 8.467, 6.285], [1.828, 4.758, 1.823], [10.177, 0.329, 2.744], [10.833, 8.493, 2.199], [5.451, 6.375, 4.464], [7.874, 6.315, 5.026], [3.877, 5.449, 0.354], [8.275, 6.694, 11.168], [5.185, 1.168, 0.042], [2.131, 3.221, 4.667], [9.321, 6.985, 3.298], [6.557, 1.509, 6.459], [7.301, 10.999, 10.786], [8.151, 2.905, 4.789], [0.317, 10.502, 1.235], [5.989, 10.275, 2.438], [0.034, 4.452, 11.251], [6.99, 10.376, 7.19], [11.128, 10.817, 5.915], [10.201, 6.022, 5.294], [4.879, 10.072, 10.411], [4.608, 6.354, 7.278], [6.371, 7.726, 6.368], [1.541, 6.568, 11.247], [0.938, 10.251, 3.723], [10.953, 6.171, 1.849], [10.004, 3.024, 9.626], [2.544, 0.576, 8.901], [2.984, 5.566, 9.219], [1.545, 1.02, 5.004], [2.164, 10.15, 5.915], [4.508, 11.116, 6.763], [3.743, 7.775, 10.493], [6.757, 4.789, 10.974], [3.152, 4.124, 7.054], [6.365, 7.948, 10.717], [6.907, 8.359, 3.979], [7.402, 2.793, 9.284], [7.698, 8.449, 1.341], [3.6, 2.946, 1.091], [9.565, 2.855, 2.882], [5.782, 0.699, 8.857], [8.448, 9.5, 8.875], [10.706, 2.005, 0.709], [8.954, 2.43, 7.221], [0.717, 4.828, 6.174], [3.532, 9.382, 2.047], [1.158, 2.296, 10.139], [9.028, 0.675, 9.112], [2.544, 0.734, 0.133], [8.768, 0.465, 5.441], [9.02, 9.394, 6.562], [9.759, 9.682, 4.013], [3.937, 0.682, 2.328], [3.259, 7.232, 3.041], [4.244, 4.755, 2.882], [5.249, 8.4, 8.384], [2.922, 5.66, 5.006], [0.792, 2.127, 3.004]], "P": [[1.76, 0.833, 10.095], [6.624, 7.211, 4.988], [1.101, 10.872, 5.102]], "Si": [[3.816, 9.975, 5.878], [9.575, 10.394, 5.419], [4.405, 10.545, 2.788], [10.656, 1.793, 2.313], [8.854, 2.246, 8.823], [5.789, 0.078, 10.34], [0.74, 5.535, 0.893], [10.85, 10.084, 2.712], [3.025, 6.352, 10.625], [2.226, 4.416, 5.763], [8.668, 10.679, 9.977], [6.663, 4.213, 9.416], [5.061, 8.533, 9.955], [3.4, 4.46, 1.534], [5.933, 0.268, 7.323], [6.539, 8.754, 2.406], [3.961, 6.005, 3.859], [8.078, 1.82, 5.991], [3.83, 1.393, 0.876], [11.121, 2.95, 10.778], [4.008, 5.098, 8.048]]}}, "run_times": ["melt and quench on the learned potential PET-MAD-S 1.6 (with VASP's single points, to correct its pressure), 6 runs (98 to 103 atoms): 6,481 to 7,931 s each on 4 vCPUs (AMD EPYC).", "r²SCAN+rVV10 relaxation in VASP, 6 runs (98 to 103 atoms): 287 to 2,444 s each on 16 vCPUs (AMD EPYC).", "r²SCAN response to a field in VASP, 4 runs (98 to 103 atoms): 768 to 1,969 s each on 16 vCPUs (AMD EPYC, Intel Xeon).", "r²SCAN+rVV10 force constants in VASP, 4 runs (98 to 103 atoms): 350 to 685 s each on 16 vCPUs (AMD EPYC, Intel Xeon).", "r²SCAN+rVV10 elastic constants in VASP, 5 runs (98 to 103 atoms): 951 to 1,725 s each on 16 vCPUs (AMD EPYC).", "HSE06 levels in VASP, 4 runs (98 to 103 atoms): 95 to 228 s each on 16 vCPUs (AMD EPYC).", "r²SCAN optical spectrum in VASP, 4 runs (98 to 103 atoms): 374 to 1,062 s each on 16 vCPUs (AMD EPYC, Intel Xeon).", "r²SCAN response to a field in VASP (again, by damped steps, as the Born charges had missed their sum rule), 3 runs (98 to 103 atoms): 2,146 to 3,278 s each on 16 vCPUs (AMD EPYC).", "r²SCAN+rVV10 elastic constants in VASP, with no result: 1,152 s on 16 vCPUs (AMD EPYC)."]}